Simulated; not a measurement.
{"formula": "La2AuAlSe5", "space_group": "Cmc2_1", "property": "Bader charges", "method": {"name": "r²SCAN+rVV10, with Bader's analysis of the density", "program": "our DFT code", "known_error": "In our tests on over 100 crystals, our DFT code's and VASP's mean charges of an element differed by 0.01 e in the median, and by about 0.3 e at most, in perchlorates, where our DFT code's match a calculation with all the electrons."}, "notes": ["Sites are numbered by element in the order of the structure's list, and are given only where an element's atoms differ by 0.05 e or more.", "A Bader charge is not an oxidation state: in a salt it's usually smaller, and in an alloy it also counts how the atoms share the space.", "Our own script averages the atoms' charges, and gives any maximum of the density on a bond between two like atoms of a non-metal or metalloid to those atoms.", "The values leave out spin–orbit coupling.", "The remaining notes are on the crystal's structure and ground state.", "The gap in r²SCAN+rVV10 is typically 20 to 30% too narrow, by our tests."], "structure": {"cell": {"a": 4.195, "b": 18.317, "c": 11.651}, "sites": [["La", "4a", 0, 0.1166, 0], ["La", "4a", 0, 0.1137, 0.3838], ["Au", "4a", 0, 0.2492, 0.5919], ["Al", "4a", 0, 0.4095, 0.2142], ["Se", "4a", 0, 0.0371, 0.6354], ["Se", "4a", 0, 0.307, 0.3454], ["Se", "4a", 0, 0.3215, 0.0412], ["Se", "4a", 0, 0.3683, 0.6924], ["Se", "4a", 0, 0.4897, 0.3945]], "relaxed_in": "r²SCAN+rVV10", "starting_structure": "a calculated one from the Alexandria database"}, "values": {"mean_charges_e": {"La": 1.84, "Au": -0.11, "Al": 2.21, "Se": -1.16}, "charges_of_unlike_sites_e": {"Se1": -1.39, "Se2": -1.26, "Se3": -0.88, "Se4": -0.95, "Se5": -1.3}, "mean_basin_volumes_Å3": {"La": 21.6, "Au": 23.5, "Al": 6.1, "Se": 30.2}}, "ground_state": {"method": "r²SCAN+rVV10", "program": "our DFT code", "energy_above_hull_meV_per_atom": 80, "magnetic_order": "none"}, "run_times": {"this_property": ["Our DFT code, r²SCAN+rVV10 single point with Bader charges (18 atoms, 80 k-points): 28 s on 16 vCPUs (AMD EPYC)."]}}